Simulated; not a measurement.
{"formula": "NH4SnBr3", "space_group": "P2_1", "property": "relaxed structure and formation energy", "method": {"name": "r²SCAN+rVV10", "program": "dft", "known_error": "On layered crystals in our tests, it missed measured formation enthalpies by 0.08 eV per atom and volumes by 1.9% on average. Its competing phases and elements may have used any of our builds. Put on one zero, their energies agreed within 0.13 meV per atom in nine of ten, but about one magnetic run in fifty ended in another state."}, "notes": ["The values with spin–orbit coupling rest on a further run, with no atom moved. All the others leave it out.", "The hull is built from a list of measured and predicted phases of these elements, in the same method. Most of those were relaxed by a learned potential and then loosely by DFT, which in a few left the potential's cell as it was.", "The formation energy leaves out zero-point energy, which matters with so much hydrogen, and in our tests those of compounds rich in N–H bonds lay 0.06 to 0.19 eV per atom below their measured enthalpies.", "A label such as H1 counts that element's sites, in the structure's order.", "Our list of phases has no other structure of this formula, so none was compared.", "The gap in r²SCAN+rVV10 is typically 20 to 30% too narrow, by our tests.", "With spin–orbit coupling a gap in r²SCAN+rVV10 is usually too narrow, so it needn't be nearer the real one than the gap without."], "structure": {"cell": {"a": 4.352, "b": 11.099, "c": 7.379, "beta": 106.75}, "sites": [["N", "2a", 0.2365, 0, 0.4948], ["H", "2a", 0.0343, 0.0228, 0.3887], ["H", "2a", 0.1702, 0.9707, 0.6105], ["H", "2a", 0.3636, 0.934, 0.4495], ["H", "2a", 0.3742, 0.0758, 0.5337], ["Sn", "2a", 0.0275, 0.7372, 0.0234], ["Br", "2a", 0.0875, 0.4963, 0.1414], ["Br", "2a", 0.3621, 0.2903, 0.6891], ["Br", "2a", 0.3651, 0.6838, 0.7493]], "relaxed_in": "r²SCAN+rVV10", "before_relaxation": {"source": "a calculated one from the Alexandria database", "space_group": "P1", "cell": {"a": 4.655, "b": 7.754, "c": 11.295, "alpha": 91.02, "beta": 90.99, "gamma": 106.68}, "sites": [["N", "1a", 0, 0, 0], ["N", "1a", 0.4816, 0.9701, 0.4933], ["H", "1a", 0.0522, 0.933, 0.0726], ["H", "1a", 0.1961, 0.0688, 0.9596], ["H", "1a", 0.3163, 0.9116, 0.4306], ["H", "1a", 0.394, 0.0289, 0.5621], ["H", "1a", 0.5678, 0.8687, 0.5238], ["H", "1a", 0.6508, 0.0666, 0.4518], ["H", "1a", 0.8582, 0.9088, 0.9406], ["H", "1a", 0.8948, 0.096, 0.0257], ["Sn", "1a", 0.7136, 0.4977, 0.2697], ["Sn", "1a", 0.7322, 0.4598, 0.7656], ["Br", "1a", 0.0099, 0.2397, 0.3207], ["Br", "1a", 0.1967, 0.1929, 0.7053], ["Br", "1a", 0.245, 0.7666, 0.2162], ["Br", "1a", 0.4544, 0.7234, 0.8225], ["Br", "1a", 0.6686, 0.3322, 0.005], ["Br", "1a", 0.7922, 0.6273, 0.5094]]}}, "values": {"formation_energy_eV_per_atom": -0.669, "energy_above_hull_meV_per_atom": 8, "cohesive_energy_eV_per_atom": 3.12, "band_gap_eV": 2.42, "gap_is_direct": false, "least_direct_gap_eV": 2.55, "density_g_per_cm3": 3.66, "volume_Å3_per_atom": 18.96, "magnetic_order": "none", "formation_energy_with_spin_orbit_eV_per_atom": -0.665, "band_gap_with_spin_orbit_eV": 2.28, "least_direct_gap_with_spin_orbit_eV": 2.41, "dimensions_of_bonding": 2, "is_polar": true, "nearest_neighbours_Å": {"N–H": 1.02, "H–Br": 2.39, "Sn–Br": 2.8}, "neighbours": {"N": "4 H (1 at 1.02 and 3 at 1.03 Å)", "H1, H2 and H3": "1 N at 1.03 Å, facing 1 Br at 2.39 to 2.50 Å (N–H···Br 146 to 174°)", "H4": "1 N at 1.02 Å, facing 1 Br at 2.65 Å (N–H···Br 141°)", "Sn": "6 Br at 2.80 to 3.13 Å [SnBr₆ octahedron, uneven bonds, angles 84 to 96°]", "Br1, Br2 and Br3": "1 H at 2.39 to 2.50 Å (bonded to another atom) and 2 Sn at 2.80 to 3.13 Å (Sn–Br–Sn 92 to 141°)"}, "lowest_mixture_of_other_formulas": [{"formula": "NH4Br", "space_group": "P-43m", "share_of_atoms": 0.667, "formation_energy_eV_per_atom": -0.6, "structure_is_from": "the Materials Project"}, {"formula": "SnBr2", "space_group": "Pnma", "share_of_atoms": 0.333, "formation_energy_eV_per_atom": -0.832, "structure_is_from": "the Materials Project"}], "energy_above_that_mixture_meV_per_atom": 8}, "notes_on_the_results": {"notes": ["DFT reaches this structure both by itself and after a learned potential has taken the relaxation's first steps. No distortion of lower symmetry was looked for, except any that an order of spins or orbitals brings, so the crystal may be unstable against one.", "The crystal's relaxation began in space group P1 with 18 atoms in the primitive cell, and ended within 0.03 Å of the higher symmetry of space group P2_1.", "Through its 6 Br, Sn shares edges with 2 Sn, and corners with 2 Sn (Sn–Br–Sn 141°). That count leaves out N.", "The strongest bonds, judged by their lengths, form layers and separate NH₄ groups, and the shortest contact between those is H–Br at 2.39 Å. Between atoms other than H it is N–Br at 3.36 Å.", "The formation energy is relative to N₂ molecules, H₂ molecules, grey Sn and solid Br₂.", "No moments survive from a start with parallel spins.", "The band gap is indirect, from a point near k = (0.28, 0, −0.15) to the zone-boundary point k = (0, 0, 0.5). The least direct gap lies at the zone-boundary point k = (0, 0, 0.5). Here k is in the reciprocal axes of the conventional cell."]}, "run_times": {"relaxation_and_ground_state": ["The learned potential PET-MAD, first guess at the structure, which DFT may not use (18 atoms): 14 s on 4 vCPUs (AMD EPYC).", "r²SCAN+rVV10 single point, 2 runs (18 atoms, 30 k-points, spin-polarised): 17 to 19 s each on 16 vCPUs (Intel Xeon).", "r²SCAN+rVV10 single point (18 atoms, 24 k-points): 16 s on 4 vCPUs (Intel Xeon).", "r²SCAN+rVV10 relaxation, 5 runs (18 atoms): from 9 s (24 k-points, 2 steps) to 41 s (30 k-points, 17 steps) on 16 vCPUs (Intel Xeon), summing to 1.9 min.", "r²SCAN+rVV10 single point with band energies, 3 runs (18 atoms, 30 k-points): from 11 s (bands at 15 k-points) to 25 s (bands at 108 k-points) on 16 vCPUs (Intel Xeon), summing to 48 s.", "r²SCAN+rVV10+SOC single point with band energies, 2 runs (18 atoms, 24 k-points): 20 s (with a search for the band edges over many further k-points) and 24 s (bands at 14 k-points) on 16 vCPUs (Intel Xeon).", "Together these used 67 vCPU-minutes."]}}